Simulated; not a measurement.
{"formula": "BaV2O2F8", "space_group": "P-1", "property": "spin–orbit splittings at the band edges", "method": {"name": "r²SCAN with spin–orbit coupling", "program": "dft", "known_error": "In our tests on 11 semiconductors with no atom heavier than tellurium, r²SCAN's split-off energies were typically 5% under the measured ones (in Carrier and Wei, arXiv:cond-mat/0403409), while its gaps are usually too narrow, and its spin splittings have had only one test against measurement (Sakano et al., arXiv:1205.3005)."}, "notes": ["The bands, and so the gap, were made self-consistent with spin–orbit coupling, with no atom moved.", "The crystal has an inversion, which with time reversal keeps every level twofold, so no band's spins are split.", "Coordinates of k are in the reciprocal axes of the conventional cell.", "The remaining notes are on the crystal's structure and ground state.", "In our tests on thirteen oxides of pentavalent V, the gap in r²SCAN was from 13% narrower than the measured one to 30% wider, and more often wider."], "caution": "The crystal's structure or ground state is in some doubt; see the notes after the results.", "structure": {"cell": {"a": 4.838, "b": 5.926, "c": 6.603, "alpha": 107.63, "beta": 107.34, "gamma": 93.85}, "sites": [["Ba", "1a", 0, 0, 0], ["V", "2i", 0.3256, 0.3494, 0.7151], ["O", "2i", 0.3539, 0.2678, 0.4745], ["F", "2i", -0.0325, 0.2023, 0.6722], ["F", "2i", 0.1896, 0.626, 0.7365], ["F", "2i", 0.3119, 0.4667, 0.0977], ["F", "2i", 0.5414, 0.8891, 0.1761]], "relaxed_in": "r²SCAN+rVV10", "starting_structure": "a guess, made by putting other elements into another crystal's structure, and relaxing or resizing it with learned potentials"}, "values": {"r²SCAN_gap_without_the_coupling_eV": 3.63, "r²SCAN_gap_with_the_coupling_eV": 3.63, "valence_top_at": "near k = (0.24, 0.35, −0.46)", "conduction_bottom_at": "zone-boundary point k = (0.5, 0, −0.5)", "valence_spin_splitting_meV": 0, "valence_spin_splitting_coefficient_α_eV_Å": 0, "conduction_spin_splitting_meV": 0, "conduction_spin_splitting_coefficient_α_eV_Å": 0}, "ground_state": {"method": "r²SCAN+rVV10", "program": "dft", "energy_above_hull_meV_per_atom": 0, "magnetic_order": "none"}, "notes_on_the_results": {"notes": ["Without the coupling, neither edge is a threefold level that lies clear of the other bands, so no split-off energy is given.", "The remaining notes are on the crystal's structure and ground state.", "The crystal's strongest bonds, judged by their lengths, formed layers before its relaxation, and now form a three-dimensional network."]}, "run_times": {"this_property": ["r²SCAN single point (13 atoms, 48 k-points): 10 s on 4 vCPUs (AMD EPYC).", "r²SCAN single point (13 atoms, 270 k-points): 11 s on 16 vCPUs (AMD EPYC).", "r²SCAN single point with band energies (13 atoms, 48 k-points, bands at 204 k-points): 11 s on 16 vCPUs (AMD EPYC).", "r²SCAN single point with band energies, 2 runs (13 atoms, 48 k-points): 21 s (bands at 15 k-points) and 25 s (bands at 38 k-points) on 4 vCPUs (Intel Xeon).", "r²SCAN+SOC single point with band energies (13 atoms, 48 k-points, with a search for the band edges over many further k-points): 16 s on 16 vCPUs (AMD EPYC).", "Together these used 14 vCPU-minutes."]}}